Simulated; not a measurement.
{"step": "SiCH3* → CH3* + Si*", "face": "CoSi₂(110)", "about": "Part of a network of reactions for the thermal atomic layer deposition of CoSi2 on itself. The slab was cut from the crystal at rev-vdW-DF2's lattice (a = 5.349 Å), and is 7.6 Å thick, with its lowest 60% of atoms held and Co and Si outermost. In rev-vdW-DF2 its surface energy is 16% above that of the lowest face that was tried, (111), at chemical potentials midway between those of the film's equilibria with its two neighbouring solids. In rev-vdW-DF2's tests of this slab with Cl, CO and an adatom, a finer k-mesh than the energies' moved an energy of adsorption by up to 0.03 eV (1.8%), a wider cell (where the site was the same) by 0.02 eV (1.3%), and more held layers by 0.03 eV (1.8%), where the percentages are of those energies' mean size.", "method": "Plane-wave PAW DFT in our DFT code. rev-vdW-DF2 made the structures and vibrations, from starts that learned potentials proposed, and r²SCAN+rVV10, optB88-vdW and RPBE are single points on those structures. optB88-vdW is close kin to rev-vdW-DF2, so their agreement shows little, and RPBE has no dispersion, so it binds large fragments too weakly. A star marks what is adsorbed. Each fragment is alone in its cell on a clean face, where a film that grows is crowded and rough. Energies are electronic, with no zero-point energy unless they say so. The slab is Co30Si60, with its lowest 54 atoms held, in a cell of 1.21 nm² by 25 Å, with a dipole correction. Its k-mesh is 2×2 shifted for structures and 3×3 shifted for energies, which are extrapolated from a Gaussian smearing of 0.2 eV. Each energy had a search for lower electronic states. rev-vdW-DF2's also tested for a magnet, and the other methods have spin only where it found one. Wavenumbers are with the slab held still, so by the reduced mass the stretch of a bond to one of its atoms is too low, by up to about half where that atom is much the lighter. Reactants and products are each at their lowest found, and apart, from runs that aren't among those timed here. Atoms count as bonded within 1.22 times the sum of their covalent radii plus 0.1 Å, and hollows of different stacking aren't told apart.", "search": "The learned potential PET-MAD began 18 scans and 40 guesses with the bonds half made, and refined the lowest, which it also tried at 24 other places. Another learned potential climbed from 32 copies of the lowest tops. DFT tried 3 of the lowest paths, and a lower one may exist. Moves between sites and conformers are taken to be faster than the step. One calculator jumped between all these structures, which is the likely cause of any warning on its trajectory's energy.", "known_errors": ["Against 15 barriers of small molecules on Ru, Rh, Ir and NiAl, derived from measurements (three are those of functionals that match molecular beams, one of them RPBE), the mean absolute error was 0.41 eV (46% of the mean size) in rev-vdW-DF2, 0.50 (55%) in r²SCAN+rVV10, 0.35 (39%) in optB88-vdW and 0.16 (18%) in RPBE. On average rev-vdW-DF2 put the 7 from the gas 0.56 eV (77%) too low, the 5 splittings on the surface 0.29 eV (31%) too low and the 3 recombinations 0.28 eV (22%) too high. In rev-vdW-DF2, 29 differences between them of over 0.2 eV (0.87 on average) were 58% off, and 86% had the right sign. So rev-vdW-DF2 missed our pass mark (0.2 eV and 25%, with differences under 50% off and 85% right in sign). RPBE met it. Trends between faces are barely tested. No measured case had a halogen, a precursor or a large ligand, or was on Mo or a silicide.", "A random 162 steps were searched again on PET-MAD alone, about three times as hard and from another seed. In rev-vdW-DF2 its top was over 0.1 eV lower (about 14% of a typical barrier) in 24, and that much higher in 11. Only 10 of the lower ones were converged saddles that lead to the products, and those were at most 0.5 eV lower.", "As a test of the program alone, VASP made r²SCAN+rVV10 single points on the same structures for 1099 steps of smaller fragments without spin. Its barriers differed from our DFT code's by a mean 0.004 eV (0.6% of their mean size), and by at most 0.03."], "outcome": "The top is a saddle that was converged on DFT's forces, with a negative curvature along its mode. DFT relaxations from its two sides gave the structures before and after it. Those could stop at 0.05 eV/Å, so either may be a shelf and no true minimum.", "top_above_the_reactants_eV": {"rev-vdW-DF2": 1.53, "r²SCAN+rVV10": 1.89, "optB88-vdW": 1.44, "RPBE": 1.7, "range": "0.45 eV, 27% of their mean size (0.45 eV without RPBE)"}, "reaction_energy_eV": {"rev-vdW-DF2": 0.65, "r²SCAN+rVV10": 0.77, "optB88-vdW": 0.5, "RPBE": 0.78, "range": "0.28 eV, 41% of their mean size (0.27 eV without RPBE)", "signs": "agree"}, "rates": {"about": "By transition-state theory, at kT/h over the highest in free energy of the top and the two sides, with no tunnelling, diffusion or count of equivalent paths. Where two fragments meet, a constant is per site, and is to be multiplied by both coverages. The adsorbate's atoms vibrate harmonically on a rigid slab, with imaginary modes and those under 50 cm⁻¹ raised to that, which understates the entropy of what is loosely bound.", "°C": [200, 300, 400], "forward": {"rev-vdW-DF2_zero_point_change_to_the_top_eV": -0.04, "rev-vdW-DF2_prefactor_over_the_top_at_300_°C_per_s": "3.0e+12", "log10_rate_constant_per_s": {"rev-vdW-DF2": [-3.4, -0.6, 1.4], "r²SCAN+rVV10": [-7.2, -3.8, -1.3], "optB88-vdW": [-2.5, 0.2, 2.0], "RPBE": [-5.2, -2.1, 0.1], "range": [4.7, 4.0, 3.3], "range_without_RPBE": [4.7, 4.0, 3.3]}}, "backward": {"rev-vdW-DF2_zero_point_change_to_the_top_eV": -0.04, "rev-vdW-DF2_prefactor_over_the_top_at_300_°C_per_s": "1.3e+13", "log10_rate_constant_per_s": {"rev-vdW-DF2": [4.2, 5.8, 6.9], "r²SCAN+rVV10": [1.5, 3.6, 5.1], "optB88-vdW": [3.5, 5.2, 6.4], "RPBE": [3.7, 5.4, 6.6], "range": [2.7, 2.2, 1.8], "range_without_RPBE": [2.7, 2.2, 1.8]}}}, "in_rev-vdW-DF2": {"apart": {"SiCH3*": "Si to 2 Co and 4 Si", "CH3*": "C to 1 Si", "Si*": "Si to 2 Co and 2 Si"}, "along_the_path": {"before": {"eV_against_the_top_on_the_structures_mesh": -1.53, "parting_C1–Si5_Å": 1.89, "bonded": "Si to 2 Co and 4 Si"}, "top": {"eV_against_the_top_on_the_structures_mesh": 0.0, "parting_C1–Si5_Å": 2.8, "bonded": "C to 1 Co; Si to 1 Co and 2 Si"}, "after": {"eV_against_the_top_on_the_structures_mesh": -1.04, "parting_C1–Si5_Å": 4.85, "bonded": "C to 1 Si; Si to 2 Co and 4 Si"}}, "at_the_top": {"bonds_to_the_slab_Å": {"C1–Co(s)": [2.08], "Si5–Co(s)": [2.55], "Si5–Si(s)": [2.59, 2.6]}, "own_bonds_Å": {"C1–H2": 1.1, "C1–H3": 1.1, "C1–H4": 1.1}, "bader_charge_e": -0.03, "bader_charges_e": {"C1": -0.27, "H2": 0.0, "H3": -0.0, "H4": -0.01, "Si5": 0.24}, "work_function_eV": {"clean": 5.09, "with_it": 5.03}, "d_band_centre_of_the_bonded_atoms_when_clean_eV": -1.17, "largest_move_of_a_slab_atom_Å": 0.23, "wavenumbers_cm-1": "49i 95 110 135 172 223 392 666 703 1154 1383 1414 2908 2989 2992", "structure_Å": "C1 0.00 0.00 2.22; H2 1.03 0.37 2.33; H3 -0.06 -0.97 2.73; H4 -0.66 0.72 2.73; Si5 -2.56 -0.90 1.55; Co(s) -0.50 -0.20 0.22; Si(s) -2.40 1.17 0.00; Si(s) -1.14 -2.45 0.00"}}, "run_times": ["a search for a fragment's poses with the learned potential PET-MAD (95 atoms): 262 s on 16 vCPUs (AMD EPYC).", "a search for a step's saddles with the learned potential PET-MAD (95 atoms): 1,162 s on 16 vCPUs (AMD EPYC).", "rev-vdW-DF2 search for a saddle and its ends in our DFT code, with the learned potential PET-MAD choosing the steps, 2 runs (95 atoms): 1,086 to 1,223 s each on 16 vCPUs (AMD EPYC).", "rev-vdW-DF2 relaxation of a slab in our DFT code (90 atoms): 25 s on 16 vCPUs (AMD EPYC).", "rev-vdW-DF2 single point on a slab in our DFT code, with a search for lower electronic states, 3 runs (90 to 95 atoms): 59 to 532 s each on 16 vCPUs (AMD EPYC, Intel Xeon).", "r²SCAN+rVV10 single point on a slab in our DFT code, with a search for lower electronic states, 2 runs (90 to 95 atoms): 132 to 175 s each on 16 vCPUs (AMD EPYC).", "optB88-vdW single point on a slab in our DFT code, with a search for lower electronic states, 2 runs (90 to 95 atoms): 100 to 154 s each on 16 vCPUs (Intel Xeon).", "RPBE single point on a slab in our DFT code, with a search for lower electronic states, 2 runs (90 to 95 atoms): 38 to 51 s each on 16 vCPUs (AMD EPYC, Intel Xeon).", "searches for saddles and their ends with a learned potential, and not DFT (95 atoms): 20 s on one shared H100.", "rev-vdW-DF2 force constants of an adsorbate by finite differences in our DFT code (95 atoms): 389 s on 16 vCPUs (AMD EPYC)."]}